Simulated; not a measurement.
{"film": "amorphous In–Sb oxide (In:Sb = 5:1)", "defect": "an oxygen vacancy", "series": "Oxygen vacancies in amorphous In–Sb oxide (In:Sb = 5:1), from site to site", "method": "Plane-wave PAW DFT in our DFT code, at the one k-point (¼, ¼, ¼) and at the film's own fixed lattice. r²SCAN found the structures, with the middle of a smooth cutoff at 330 eV in the searches and then at 540 eV. HSE06, DD-PBE0 and HISS are single points at those structures, at 510 eV. DD-PBE0 has 1/ε∞ = 0.25 of exact exchange, by the film's calculated ε∞, and HISS is a double range-separated hybrid. An even number of electrons was relaxed without spin, and then tested for a lower magnetic state in r²SCAN, but in the hybrids only at saddles with a narrow gap. \"HSE06, relaxed\" is no single point, but has each structure converged again in HSE06. At each charge DFT relaxed starting structures about the site, and for a full shell that stayed there a learned potential proposed more. The lowest form at the site was taken, which needn't be the lowest in the cell. Where hops were searched, it then settled, step by step, into any lower minimum that it reaches with its electrons kept, either over less than 0.2 eV or, if that minimum is no hop away, by a way no higher than its lowest hop. Values are for the settled form unless they say otherwise. A vacancy lies at that O site of the perfect film which is left over when all O are matched to those by the least movement, so it can move while trapped electrons stay on some of the same metals. An ionised one often settles at another site, and its main level then includes that move. Annealing, which wasn't done, would let an ionised one find lower sites and the glass close up further about it, and so raise its levels. Where no other start held two electrons, some moved metals or an O by 1 to 3 Å to make room for them, and how fast such a form arises is unknown. A formation energy has the Fermi level at the conduction edge, counts O from ½O₂ and H from ½H₂ at rest, and has Kumagai and Oba's correction for a charge's images. A level (q/q′) is the Fermi level at which those charges tie. Levels are counted from the same method's conduction edge in the perfect cell, with its atoms at rest, so a negative one is in the gap and a positive one in the band. That edge is at Γ, from a 2×2×2 mesh. Electrons that spread over more than a quarter of the atoms are the band's, and give no value. Atoms' shares and charges, lengths and harmonic wavenumbers are r²SCAN's. A free energy adds the ideal gas and three modes for each atom that comes or goes, and no other change in the film's vibrations or edges. To see whether the glass itself had relaxed, each full shell's form was undone, with any missing O put back in the best of up to 25 holes. A form one hop away wasn't, and may include such a gain. It's the end of one of the lowest few hops, and others may end lower. A metal counts as bonded to O and to H within 2.65 and 2.45 Å for In and 2.55 and 2.25 Å for Sb. A bond to O is broken or made if it passes that by 0.15 Å on both sides. Coordinates are in Å from the O, the vacant site, the H or the middle of two H.", "film's_making": "The film is modelled by 6 cubic and periodic cells of 160 atoms, with no surface and no hydrogen of their own. They're fully oxidised (In at +3, Sb at +5), so no cation dopes them, and they have no carriers. A learned potential cooled each from a melt, at 30 K/ps from 1,900 to 700 K, at no pressure. Its cations began mixed at random, and cells so small can't show whether they would separate. 4 more of this film's cells were dropped for an O–O bond. r²SCAN relaxed the cells to zero pressure, though a cube keeps a shear stress, mostly of 1 to 2 GPa, and aged them: it put a vacancy (neutral, and +2) or a proton at each O, or a hydride beside each metal atom, relaxed, undid that and relaxed again, and kept forms that were over 0.04 eV lower with no O–O or metal–metal bond. A wider search can still find lower ones. A sputtered or ALD film isn't made so, and its structure may differ.", "known_errors": "A random sample of defects was repeated, across some tens of amorphous oxides of In or Sn with various other cations. At the same structures, 34 r²SCAN levels differed in VASP by 0.03 eV, and 70 formation energies by 0.05 (root mean squares; 2 and 4% of the gap). From each method's conduction edge, 136 levels lay on average 0.53 eV higher in r²SCAN than in the RPA with G₀W₀'s edge, and 0.38 higher in HSE06 (20 and 14% of G₀W₀'s gap). DD-PBE0's and HISS's differed from the RPA's by 2 and 4% of it (root mean squares), though their gaps are 19 and 23% wider. None of those was a one-electron level, or that of a hydroxyl's own search. The following tests are of the same methods in amorphous In–Ga–Zn oxides, and not in this film. At 34 sites r²SCAN's search was repeated with twice the effort and another seed. Of their 60 forms, 49 kept their energy within 0.05 eV. Seven came out lower, by up to 0.4 eV (about 30% of r²SCAN's gap), and four higher, by up to 0.75. Forms in five compositions were relaxed again in cells eight times as large, in r²SCAN at the lower cutoff and with no new search. Some bare vacancies then gave their electrons to the band, and fell by 0.4 to 1.5 eV (30% of r²SCAN's gap or more), so the small cell can hold forms that a film wouldn't. They were all three neutral ones whose filled level lay within 0.3 eV of the conduction edge, three of 13 from there to 0.7, and seven of nine at +1 within 0.6, but none of 13 deeper forms. With electrons kept at the defect, 39 levels moved by 0.05 eV (root mean square; 4% of that gap), and 81 formation energies by 0.06, but 20 others, in which more than five atoms move over 0.5 Å, by 0.18 (15%). Where the ionised vacancy barely stays at its site, how far it settles depends on the search. ", "lab_check": "Nothing that this method gives for defects in this film has been checked against measurements. Against six measured amorphous oxides with Sn or Mg, HSE06's gaps were on average 31% too narrow, and HISS's and DD-PBE0's 12 and 15% off (root mean squares). What follows is of the same method in oxides of In, Ga and Zn alone. We found no measured thermodynamic level or formation energy of this defect in an amorphous film, so those and their trends with composition are unchecked. In crystalline ZnO, each method makes the vacancy deep, with no stable +1 charge, as is observed. Its filled level's depth there was 32% (1.0 eV) less than its absorption peak's energy in HSE06, which misses our bar of 0.8 eV, and 9 to 11% less in DD-PBE0 and HISS. With no bar set, 53 neutral vacancies' filled levels in amorphous InGaZnO₄ were compared with the mean optical depths of states in two sorts of transistor, which were put down to vacancies only by comparison with DFT. On average HSE06's were 17 and 31% too shallow, DD-PBE0's 36 and 13% too deep, and HISS's within 15%. HSE06's gap of amorphous InGaZnO₄ is 21% under measured ones, and DD-PBE0's and HISS's are 8 to 9% over.", "cell": {"atoms": "In50 Sb10 O100", "side_Å": 12.85, "film's_density_g/cm³": 6.74}, "site": "cell 1, site 154 (In4), an O that was chosen at random, apart from its cell's others, but its defect then led to a lower form of the cell, in which it needn't be a typical one", "that_O_in_the_perfect_film": {"its_metals_(and_how_many_O_each_has)": "In at 2.03 Å (6 O), In at 2.17 Å (6 O), In at 2.20 Å (5 O), In at 2.20 Å (6 O)", "Bader_charge_e": -1.26, "electron's_potential_energy_over_the_mean_at_O_eV": -0.16, "atoms_within_3.5_Å_xyz": "O 0.00 0.00 0.00; In 2.03 0.12 0.11; In -0.68 1.55 -1.36; In -1.12 0.55 1.81; In -0.24 -1.65 -1.43; O -2.05 1.65 0.29; O 1.54 -0.53 -2.16; O -2.13 -1.63 -0.50; O 1.55 2.25 -0.94; O -1.19 -0.22 -2.71; O 2.13 -1.16 1.73; O -0.13 -2.95 0.71; O -2.07 -1.34 2.31; O 0.28 0.69 3.36"}, "cell's_gap_eV": {"r²SCAN": 1.24, "HSE06": 2.2, "DD-PBE0": 2.89, "HISS": 3.14, "HSE06, relaxed": 2.3}, "calculated_static_permittivity_in_the_correction": 16.4, "charges": [{"charge": "+2", "starting_structures": "26, of which 4 went to another place or bonding", "film's_change": {"furthest_move": "O by 1.10 Å", "move_over_0.5_Å": "7 O and 3 In", "bonds_broken": "7 In–O", "bonds_made": "7 In–O"}, "atoms_within_3.5_Å_xyz": "In 2.11 0.03 0.19; O -1.64 1.42 0.17; In -0.52 1.55 -1.57; O -1.74 -1.57 -0.48; O 1.44 1.87 -0.64; O 1.57 -0.76 -1.77; In -1.46 0.47 2.01; In -0.25 -1.91 -1.95; O 1.98 -1.17 1.79; O -1.10 -0.20 -2.81; O -0.01 -3.21 0.78; O 0.18 0.65 3.33; O -1.84 -1.64 2.45", "formation_energy_eV": {"r²SCAN": 2.49, "HSE06": 2.52, "DD-PBE0": 3.15, "HISS": 3.65, "HSE06, relaxed": 2.62}, "of_which_the_images'_correction_in_r²SCAN_eV": 0.27, "a_lower_form_one_hop_away": {"hop": "the vacancy moves", "barrier_in_r²SCAN_eV": 0.43, "formation_energy_eV": {"r²SCAN": 1.55, "HSE06": 1.66, "DD-PBE0": 2.29, "HISS": 2.84, "HSE06, relaxed": 1.73}}}, {"charge": "+1", "starting_structures": "4, of which 3 gave electrons to the conduction band and 1 trapped their charge elsewhere in the film", "no_form": "r²SCAN found none here, and the hybrids weren't tried."}, {"charge": "0", "starting_structures": "36, of which 6 gave electrons to the conduction band and 1 trapped their charge elsewhere in the film", "trapped_electrons": {"of_the_highest_filled_level": "In with 3 O has 24% (and gains 0.79 e), In with 4 O has 10% (and gains 0.31 e)", "closest_of_those_metals": "In–In at 2.91 Å, against 3.27 in the perfect film"}, "film's_change": {"furthest_move": "O by 0.49 Å", "bonds_broken": "1 In–O"}, "atoms_within_3.5_Å_xyz": "In 1.68 -0.02 0.34; In -0.09 -1.55 -1.40; In -0.61 1.62 -1.47; O -1.84 1.41 0.24; In -1.25 0.57 2.03; O -1.98 -1.57 -0.43; O -1.20 -0.15 -2.66; O 1.43 2.33 -1.02; O 1.42 -0.40 -2.61; O 2.07 -1.15 2.02; O -0.10 -3.01 0.82; O -2.06 -1.39 2.38; O 2.79 1.50 1.40", "trapped_electrons'_Kohn–Sham_level_eV": {"r²SCAN": -0.59, "HSE06": -1.12, "DD-PBE0": -1.77, "HISS": -1.65, "HSE06, relaxed": -1.24}, "formation_energy_eV": {"r²SCAN": 3.23, "HSE06": 2.97, "DD-PBE0": 2.98, "HISS": 3.39, "HSE06, relaxed": 2.98}}], "level_(+2/0)_from_the_conduction_edge_eV": {"r²SCAN": 0.37, "HSE06": 0.23, "DD-PBE0": -0.08, "HISS": -0.13, "HSE06, relaxed": 0.18}, "that_level_with_the_lower_forms_one_hop_away_eV": {"r²SCAN": 0.84, "HSE06": 0.65, "DD-PBE0": 0.35, "HISS": 0.28, "HSE06, relaxed": 0.62}, "stable_charge_at_the_conduction_edge,_before_any_hop": {"r²SCAN": "+2", "HSE06": "+2", "DD-PBE0": "0", "HISS": "0", "HSE06, relaxed": "+2"}, "those_methods_agree_on_it": false, "notes": ["Adding this defect and undoing it lowered the cell by 0.18 eV in r²SCAN, so the search began again from the lower cell, in which the chosen O may have moved, and all values are counted from that.", "At charge +2, the film doesn't go back once the defect is undone, but in r²SCAN stays 0.15 eV over where it began.", "At charge 0, a start whose charge was trapped further off, and so doesn't count as this defect's, lay 0.6 eV lower in the search.", "In DD-PBE0 and HISS, the other charge is the stable one after that hop."], "note_on_the_runs": "A run of rough relaxations has up to four, with the time of all and the steps of the longest.", "run_times": ["rough r²SCAN relaxations of a search, in our DFT code, 75 runs (159 to 160 atoms): 45 to 2,548 s each on 4 vCPUs (AMD EPYC, Intel Xeon).", "relaxations with a learned potential, and not DFT, 4 runs (159 atoms): 3 to 7 s each on one shared H100.", "r²SCAN relaxation and single point, in our DFT code, 5 runs (159 to 160 atoms): 219 to 520 s each on 8 vCPUs (AMD EPYC, Intel Xeon).", "single points in HSE06, DD-PBE0, HISS, with the search for lower states, in our DFT code, 3 runs (159 to 160 atoms): 40 to 49 s each on one H100.", "HSE06 relaxation and single point, in our DFT code, 3 runs (159 to 160 atoms): 22 to 27 s each on one H100.", "the molecule O₂ in each method, in our DFT code (2 atoms): 82 s on one H200.", "r²SCAN force constants by finite differences, in our DFT code (160 atoms): 366 s on 8 vCPUs (Intel Xeon).", "single points in r²SCAN, HSE06, DD-PBE0, HISS, with the search for lower states, in our DFT code (160 atoms): 125 s on one H100.", "single points in HSE06, with the search for lower states, in our DFT code (160 atoms): 36 s on one H100."]}